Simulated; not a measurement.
{"formula": "Zr6CoAu2", "space_group": "P-62m", "property": "Mössbauer parameters", "of": {"nucleus": "197Au"}, "method": {"name": "r²SCAN", "program": "dft", "known_error": "Those of linear gold(I) were 11 to 38% too small, and those of square-planar gold(III) up to 1.9 mm/s off, most of all where the measured one is near zero."}, "notes": ["Spin–orbit coupling is left out, which can move the gradients at and beside Au. In our tests it moved some heavy elements' by next to nothing, and Bi's in Bi₂Se₃ by over half.", "The line was fitted to shifts from −1.47 to +2.45 mm/s, so one outside that range may be further off.", "The remaining notes are on the crystal's structure and ground state.", "r²SCAN puts the magnetic metals Cr, Fe and Co too low in energy beside many of their compounds, so one that has been made can seem unstable, most of all where that element is among its competing phases."], "structure": {"cell": {"a": 7.88, "c": 3.382}, "sites": [["Zr", "3f", 0.4015, 0, 0], ["Zr", "3g", 0.7599, 0, 0.5], ["Co", "1a", 0, 0, 0], ["Au", "2d", "1/3", "2/3", 0.5]], "relaxed_in": "r²SCAN", "starting_structure": "a calculated one from the Alexandria database"}, "values": {"sites": {"Au": {"isomer_shift_mm_per_s": null, "quadrupole_splitting_mm_per_s": 3.29, "Vzz_1e21_V_per_m2": 31.0, "asymmetry": 0, "Vzz_axis": "along c"}}}, "ground_state": {"method": "r²SCAN", "program": "dft", "energy_above_hull_meV_per_atom": 49, "magnetic_order": "none"}, "notes_on_the_results": {"notes": ["The parameters are for atoms at rest. Velocities are for the γ ray of 77.3 keV. The splitting has the sign of eQVzz, for the ground level's tabulated quadrupole moment Q of +547 mb (Stone, IAEA, INDC(NDS)-0833, 2021).", "At Au the isomer shift comes out as +6.15 mm/s.", "By Löwdin's projections in the DFT code, Au's d orbitals hold 9.50 electrons, and dxy + dx²−y² − (dxz + dyz)/2 − dz² is −0.06, with z along the axis of Vzz. These counts move charge from anions to cations, so they compare only between sites with like neighbours, and to about 0.03 electron. A positive imbalance makes Vzz more positive, but uneven p orbitals, which aren't counted, often outweigh it.", "The isomer shift is against a source in Pt, from the density at the nucleus by a straight line that is fitted to the measured shifts of 12 sites. It misses those by nearly a fifth of their range, so the shift isn't given as a value."]}, "run_times": {"this_property": ["r²SCAN single point with electric field gradients (9 atoms, 2,904 k-points): 4.6 min on 4 vCPUs (Intel Xeon).", "r²SCAN single point with electric field gradients on a coarser k-mesh as a check (9 atoms, 1,216 k-points): 60 s on 4 vCPUs (Intel Xeon).", "r²SCAN single point (9 atoms, 735 k-points): 37 s on 4 vCPUs (AMD EPYC).", "Together these used 25 vCPU-minutes."]}}